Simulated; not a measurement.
{"property": "migration barrier of a dopant or an impurity", "host": "HfZrO4", "host_structure": "ordered ferroelectric", "guest": "Pt", "defect": "interstitial Pt", "charge": 2, "unpaired_electrons": 0, "choice_of_charge": "A rough first look in r²SCAN tried the charges +2, +1 and 0. This one was taken as the lowest of those over part of the gap. It needn't be the stable one at a given Fermi level.", "definition": "The highest point of the lowest path that was found on which the guest can travel without end in at least one direction, counted from the defect's lowest form (a form is a relaxed local minimum), at a fixed charge and spin. As for diffusion in equilibrium, the path needn't pass through that form, though a guest that starts there has to get out of it first. The guest may take a host atom's site while that atom stays beside it (within 3.3 Å for the lowest form, unless the path has a lower one, and about 4.7 Å on the way, or 0.3 Å more in the larger cell). It leaves out the energy to form the defect, and any trapping at others.", "method": "Plane-wave PAW DFT in our DFT code, on the host's r²SCAN lattice, with the supercell fixed and all atoms free. Forms were relaxed from many starts and joined by climbing-image elastic bands, in r²SCAN at 420 eV, in 96 sites with one mean-value k-point. The search then went on from its low forms and hops in 240 sites with the Γ point. In all it took 239 relaxations and 202 bands in r²SCAN. r²SCAN's barrier is from single points on the deciding structures, at 520 eV with one mean-value k-point. HSE06's adds to each of those the change from r²SCAN to HSE06 in the 96-site cell, where both relaxed the forms and the bands. HSE06 had no search of its own. The barrier has no spin polarisation. Single points at 420 eV, with the searches' k-points, then tested the lowest form and the highest saddle against r²SCAN's triplet and, if that lay under 2.5 eV above, against a start with opposite spins. Warnings about magnetism can come from those. A charged cell has a uniform background, and no correction, which would nearly cancel in a barrier. There is no zero-point, thermal, spin–orbit or added dispersion term.", "known_errors": "Against measured barriers of interstitials, r²SCAN missed 13 in covalent semiconductors, mostly silicon, by 0.11 eV on average (at worst 0.75 too low); 5 of H, Li and He in TiO₂, SnO₂ and In₂O₃ by 0.42 eV on average (at worst 1.15 too low); and 10 loosely measured ones, most in nitrides, by 0.43 eV on average (at worst 1.15 too low). HSE06 did about as well. None was of a halogen or in HfO₂, ZrO₂ or Al₂O₃, and a measured barrier can include trapping or be along a harder direction. The search can miss a lower form or path. A second one, with other random starts and twice the effort, moved 3 of 97 barriers by over 0.1 eV. VASP, on the same structures, came within 0.02 eV of 18 r²SCAN barriers of closed-shell defects in hosts with a gap, on average, and 0.11 at worst.", "migration_barrier_eV": {"r2SCAN": 2.21, "HSE06": 2.28}, "r2SCAN_barrier_is_for_travel": "along [1 0 0]", "directions": {"about": "These are r²SCAN's as relaxed, and those by extent count from form A. Directions and planes are in the conventional cell, and stand for their equivalents, which together may span more dimensions than one path does. All but the lowest had a lighter search, and so are upper bounds.", "r2SCAN_barriers_by_extent_of_travel_eV": {"along [1 0 0]": 2.2, "within the (0 1 0) plane": 2.46, "in all three dimensions": 3.63}}, "path": {"about": "Structures and energies here are r²SCAN's as relaxed, before the final single points, and energies count from form A. A letter stands for all of a form's copies by symmetry, and a hop may be taken either way. Up to five of the lowest forms are listed, with those on the path. Other atoms than those named may lie well off their sites.", "forms": {"A": {"r2SCAN_energy_eV": 0.0, "is": "Pt between the sites. Nearest to the guest are 4 O at 1.97 to 2.03 Å and 1 O at 2.43 Å."}, "B": {"r2SCAN_energy_eV": 0.03, "is": "Pt between the sites. Nearest to the guest are 4 O at 1.97 to 2.02 Å and 1 O at 2.41 Å."}, "C": {"r2SCAN_energy_eV": 0.34, "is": "Pt between the sites, with a displaced Hf atom 2.5 Å from it. Nearest to the guest are 4 O at 1.97 to 2.04 Å."}, "D": {"r2SCAN_energy_eV": 0.45, "is": "Pt between the sites, with a displaced Zr atom 2.5 Å from it. Nearest to the guest are 4 O at 1.97 to 2.05 Å."}, "E": {"r2SCAN_energy_eV": 0.65, "is": "Pt between the sites. Nearest to the guest are 4 O at 1.96 to 2.06 Å and 1 O at 2.38 Å."}, "F": {"r2SCAN_energy_eV": 0.68, "is": "Pt between the sites. Nearest to the guest are 4 O at 1.96 to 2.06 Å and 1 Zr at 2.41 Å."}, "G": {"r2SCAN_energy_eV": 0.74, "is": "Pt between the sites. Nearest to the guest are 4 O at 1.95 to 2.06 Å and 1 O at 2.37 Å."}, "H": {"r2SCAN_energy_eV": 0.86, "is": "Pt between the sites. Nearest to the guest are 4 O at 1.98 to 2.05 Å."}, "I": {"r2SCAN_energy_eV": 0.98, "is": "Pt between the sites. Nearest to the guest are 4 O at 1.98 to 2.05 Å."}, "J": {"r2SCAN_energy_eV": 1.5, "is": "Pt between the sites. Nearest to the guest are 4 O at 1.95 to 2.08 Å and 1 Zr at 2.44 Å."}, "K": {"r2SCAN_energy_eV": 1.53, "is": "Pt between the sites. Nearest to the guest are 4 O at 1.96 to 2.09 Å."}, "L": {"r2SCAN_energy_eV": 1.72, "is": "Pt between the sites. Nearest to the guest are 4 O at 1.95 to 2.11 Å and 1 O at 2.42 Å."}, "M": {"r2SCAN_energy_eV": 1.73, "is": "Pt between the sites. Nearest to the guest are 4 O at 1.95 to 2.12 Å."}}, "hops": [{"hop": 1, "between": ["A", "J"], "largest_moves": "Pt by 1.6 Å", "r2SCAN_energies_along_it_eV": [0.0, 0.33, 1.46, 2.2, 1.68, 1.5], "is_the_highest": true, "its_moments_or_occupations_change_on_the_way": true}, {"hop": 2, "between": ["J", "L"], "largest_moves": "O by 0.9 Å and Pt by 0.6 Å", "r2SCAN_energies_along_it_eV": [1.5, 1.66, 2.11, 1.85, 1.72]}, {"hop": 3, "between": ["L", "H"], "largest_moves": "Pt by 0.9 Å", "r2SCAN_energies_along_it_eV": [1.72, 1.82, 1.37, 1.0, 0.86]}, {"hop": 4, "between": ["B", "H"], "largest_moves": "Pt by 1.2 Å", "r2SCAN_energies_along_it_eV": [0.03, 0.17, 0.9, 2.02, 1.16, 0.86]}, {"hop": 5, "between": ["B", "K"], "largest_moves": "Pt by 1.5 Å", "r2SCAN_energies_along_it_eV": [0.03, 0.39, 1.45, 2.14, 1.78, 1.53]}, {"hop": 6, "between": ["K", "M"], "largest_moves": "O by 0.9 Å and Pt by 0.6 Å", "r2SCAN_energies_along_it_eV": [1.53, 1.74, 2.13, 1.87, 1.73]}, {"hop": 7, "between": ["M", "I"], "largest_moves": "Pt by 0.9 Å", "r2SCAN_energies_along_it_eV": [1.73, 1.84, 1.46, 1.1, 0.98]}, {"hop": 8, "between": ["F", "I"], "largest_moves": "Pt by 1.1 Å and O by 0.9 Å", "r2SCAN_energies_along_it_eV": [0.68, 1.03, 2.05, 1.37, 0.98]}, {"hop": 9, "between": ["G", "F"], "largest_moves": "Pt by 1.1 Å", "r2SCAN_energies_along_it_eV": [0.74, 0.94, 1.94, 0.99, 0.68]}, {"hop": 10, "between": ["A", "G"], "largest_moves": "O by 0.7 Å and O by 0.7 Å", "r2SCAN_energies_along_it_eV": [0.0, 0.28, 1.2, 0.81, 0.74]}], "a_sequence_of_hops_that_repeats": [1, 2, 3, 4, 5, 6, 7, 8, 9, 10], "at_the_highest_saddle": "Nearest to the guest are 3 O at 1.93 to 2.03 Å and 1 O at 2.32 Å."}, "r2SCAN_as_relaxed_by_sites_in_the_supercell_eV": {"96": 2.03, "240": 2.21, "96, for the larger cell's form and saddle": 1.94}, "structures": {"about": "The cells are the host's r²SCAN ones. The atoms are those within 4.5 Å of the guest, in Å from it, as r²SCAN relaxed them. The saddle needn't lie beside the lowest form.", "space_group": "Pc (7)", "conventional_cell_ang": [[5.079, 0.0, 0.0], [0.0, 5.051, 0.0], [-0.016, 0.0, 5.266]], "supercell_ang": [[10.173, -10.103, -5.266], [-10.173, -10.103, 5.266], [-5.046, -10.103, -10.531]], "lowest_form": ["Pt 0.00 0.00 0.00", "O 0.88 -1.35 -1.14", "O -1.09 0.99 1.32", "O -1.54 -1.22 -0.40", "O 1.49 1.38 -0.03", "O -0.97 1.64 -1.50", "Zr -0.22 -0.09 -2.56", "Hf 2.48 -0.23 1.00", "Zr -0.16 -2.72 0.51", "O 1.13 -1.68 1.91", "Zr -0.32 2.74 0.43", "O -1.53 -1.47 2.11", "Hf -2.94 -0.21 0.84", "O 1.58 0.80 2.59", "Zr -0.24 -0.21 3.18", "O 1.59 0.86 -2.83", "O 3.47 -1.21 -0.55", "O -3.51 1.48 -0.14", "Hf 2.28 2.53 -1.89", "O -1.54 -1.56 -3.26", "O -1.01 -3.57 -1.30", "O 1.60 -3.59 -0.13", "Hf 2.33 -2.59 -1.91", "O 1.01 3.85 -0.81", "O 1.04 -1.49 -3.65", "O 1.01 3.51 1.82", "Hf -2.82 2.50 -1.89", "Hf -2.79 -2.59 -1.85", "O -4.03 -1.19 -0.80", "O -1.57 3.97 -0.65", "O -1.01 1.49 3.92", "O -1.05 0.85 -4.14", "O -1.56 3.53 2.02", "O -3.56 0.83 2.53", "O 4.17 0.82 1.37", "O 4.02 1.48 -1.30", "O 3.63 -1.56 2.12"], "highest_saddle": ["Pt 0.00 0.00 0.00", "O -0.78 -1.68 0.54", "O -0.17 1.14 1.63", "O 0.27 1.77 -0.95", "O 1.98 -1.08 -0.55", "Zr 1.14 0.19 -2.22", "Hf -2.10 -0.02 1.44", "O -0.45 -1.20 -2.48", "Zr 1.03 -2.68 0.98", "O -2.55 1.68 0.31", "O -0.74 -0.99 2.81", "Zr 0.84 2.85 0.90", "O 2.62 1.70 0.27", "O -3.05 -1.01 -0.32", "O 1.95 -1.30 2.23", "Hf -1.74 -2.43 -1.33", "Hf 3.28 0.02 1.19", "O -2.48 1.02 -2.29", "O 0.10 -3.43 -0.89", "Hf -1.81 2.71 -1.41", "Zr 0.76 0.03 3.63", "O 0.05 1.07 -3.64", "O 2.93 1.06 -2.43", "O 2.51 1.08 2.88", "O -0.51 4.05 -0.18", "O 2.17 -1.28 -3.23", "O -2.70 1.09 3.01", "O -3.19 -1.47 2.36", "Hf -1.77 -0.01 -4.00", "Hf 3.36 -2.36 -1.53", "O -2.65 -3.50 0.28", "O 2.75 -3.44 0.20", "O -2.99 -1.40 -2.96", "O -0.50 3.70 2.47", "O -0.04 -4.14 1.76"]}, "warnings_in_any_run_including_those_set_aside": {"cutoff_below_recommended": "The cutoff of 420 eV is below the recommended 500 eV.", "changed_orbitals": "An atom's p, d or f electrons moved to other orbitals or atoms between two SCF runs.", "neb_electronic_states": "The barrier may be based on energies from two different electronic states.", "neb_end_point": "The last end point is at least 1.320 eV higher than another geometry on the same side of the energy maximum, so the barrier from this end point is underestimated.", "lost_moment": "An atom or the cell lost its initial magnetic moment."}, "run_times": ["a first look at one charge, with several r²SCAN relaxations side by side, in our DFT code (97 atoms): 388 s on 16 vCPUs (AMD EPYC).", "a stretch of the search, which is many r²SCAN relaxations and elastic bands, in our DFT code, 8 runs (97 to 241 atoms): 1,925 to 7,216 s each on 16 vCPUs (AMD EPYC).", "r²SCAN single point, in our DFT code, 2 runs (97 atoms): 24 to 29 s each on 16 vCPUs (AMD EPYC).", "r²SCAN single point, at the higher cutoff and on the finer mesh, in our DFT code, 5 runs (241 atoms): 101 to 137 s each on 16 vCPUs (AMD EPYC).", "relaxations in r²SCAN and then in HSE06, in our DFT code, 2 runs (97 atoms): 128 to 149 s each on 16 vCPUs (AMD EPYC).", "elastic bands in r²SCAN and then in HSE06, with their ends' relaxations, in our DFT code, 3 runs (97 atoms): 660 to 702 s each on 16 vCPUs (AMD EPYC).", "HSE06 single point, in our DFT code (97 atoms): 78 s on 16 vCPUs (AMD EPYC).", "r²SCAN single points that test a closed shell against spin-polarised states, in our DFT code (241 atoms): 258 s on 16 vCPUs (AMD EPYC).", "r²SCAN and HSE06 single points that test a closed shell against spin-polarised states, in our DFT code, 2 runs (97 atoms): 262 to 312 s each on 16 vCPUs (AMD EPYC)."]}